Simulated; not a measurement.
{"formula": "Ag2S2O7", "space_group": "P-1", "property": "elastic stiffness", "method": {"name": "r²SCAN, from the stresses under strains of about 1% with the atoms relaxed, at 0 K", "program": "dft", "known_error": "In our tests of r²SCAN on semiconductors and insulators without moments, the bulk modulus was typically 6% from the measured one (167 crystals), and the shear modulus 4%, mostly too high (57)."}, "notes": ["The constants are the independent ones, in Voigt's notation, with x along a and y in the plane of a and b.", "The first three moduli are a polycrystal's, as Hill's means of Reuss's and Voigt's bounds, and they give the sound speeds and the Debye temperature. The hydrostatic bulk modulus is a single crystal's, in the limit of zero pressure. The minimum conductivity is Cahill's estimate of what vibrations alone would carry in the same solid fully disordered, at high temperature, and isn't the crystal's.", "An elastically stable crystal can still have unstable vibrations.", "The remaining notes are on the crystal's structure and ground state.", "A crystal with this formula and space group has been made, but this one began from another, predicted structure, and needn't have the same arrangement of atoms.", "r²SCAN puts Cu's and Ag's filled d levels too high, so such a compound's gap is typically 0.8 to 1.5 eV too narrow, and can close."], "caution": "Some of these results are doubtful; see the notes after them.", "values": {"bulk_modulus_GPa": 42.5, "shear_modulus_GPa": 10.3, "young_modulus_GPa": 28.6, "poisson_ratio": 0.39, "elastically_stable": true, "elastic_constants_GPa": {"C11": 78.2, "C12": 47.2, "C13": 23.2, "C22": 78.6, "C23": 34.7, "C33": 50.7, "C44": 10.1, "C55": 6.3, "C66": 10.2, "C14": 2.5, "C15": -1.3, "C16": 0.6, "C24": -0.5, "C25": 0.5, "C26": -3.1, "C34": 0.7, "C35": 3.5, "C36": -4.6, "C45": -2.0, "C46": 0.9, "C56": 2.1}, "density_g_per_cm3": 4.43, "hydrostatic_bulk_modulus_GPa": 38.6, "bulk_modulus_bounds_GPa": [38.6, 46.4], "shear_modulus_bounds_GPa": [8.5, 12.1], "universal_anisotropy_index": 2.3, "bulk_over_shear_modulus": 4.12, "young_moduli_along_x_y_z_GPa": [47.6, 39.7, 30.5], "linear_compressibilities_along_x_y_z_per_TPa": [6.48, 1.41, 18.0], "longitudinal_sound_speed_km_per_s": 3.57, "transverse_sound_speed_km_per_s": 1.53, "mean_sound_speed_km_per_s": 1.73, "debye_temperature_K": 217, "minimum_lattice_thermal_conductivity_W_per_m_K": 0.65}, "structure": {"cell": {"a": 6.909, "b": 6.994, "c": 6.954, "alpha": 83.54, "beta": 61.82, "gamma": 84.84}, "sites": [["Ag", "2i", 0.1288, 0.1788, 0.2358], ["Ag", "2i", 0.2657, 0.3603, 0.6991], ["S", "2i", 0.2355, 0.6666, 0.2477], ["S", "2i", 0.3606, 0.8484, 0.8064], ["O", "2i", 0.1061, 0.5267, 0.222], ["O", "2i", 0.1028, 0.8354, 0.3484], ["O", "2i", 0.2119, 0.7239, 0.7922], ["O", "2i", 0.2635, 0.0359, 0.8821], ["O", "2i", 0.3766, 0.5826, 0.3388], ["O", "2i", 0.418, 0.7402, 0.0024], ["O", "2i", 0.4191, 0.1485, 0.3744]], "relaxed_in": "r²SCAN", "starting_structure": "a calculated one from the Alexandria database"}, "ground_state": {"method": "r²SCAN", "program": "dft", "energy_above_hull_meV_per_atom": 0, "magnetic_order": "none"}, "notes_on_the_results": {"notes": ["The crystal is so anisotropic that its polycrystal's shear modulus, and what follows from that, is only a rough guide."]}, "run_times": {"this_property": ["r²SCAN relaxation in a fixed cell for the elastic constants, 13 runs (22 atoms, 72 k-points): from 11 s (1 step) to 40 s (9 steps) on 16 vCPUs (AMD EPYC), summing to 7.1 min."]}}